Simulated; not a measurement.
{"material": "amorphous Hf₃₅Sr₂₃Zr₂₂Al₂₀ oxide", "family": "amorphous high-κ oxides", "design": {"base": "Hf", "second": "Sr", "second_percent": 23, "third": "Zr", "third_percent": 22, "fourth": "Al", "fourth_percent": 20, "nitrogen": 0}, "nominal_atomic_percent": {"Al": 7.49, "Hf": 13.11, "O": 62.55, "Sr": 8.61, "Zr": 8.24}, "method": "One cell of this glass, which learned potentials quenched from the melt and DFT then relaxed. One cell's values scatter about the glass's. Springs kept the hot anions from pairing. So fast a quench leaves more disorder than a real glass has, and the composition may really crystallise or unmix. VASP then calculated the cells in r²SCAN+rVV10 at one k-point, without spin. A cell counts as relaxed if no force is over 0.15 eV/Å. A learned potential proposes how the ions follow a strain or a field, and directions in which it slides are pinned. That can leave one cell's modulus a fifth too high. The moduli are Voigt's averages, an upper bound. Neighbours are counted within 1.32 times the cation's usual distance to its three nearest anions, and their means are over the cations. The mean bond length averages each kind of bond's median. The formation energy is from the elements' crystals and molecules, whose runs had their own cutoff and k-meshes, with no correction. The electrons' responses are plain r²SCAN's. The spectrum is of independent electrons on a finer mesh, with the empty bands raised by HSE06's shift. Tauc's line is fitted where α is 30,000 to 200,000 per cm, and no gap is given where it ends well below the cells' lowest transitions. The index is at 633 nm, from ε∞ in a finite field, with that spectrum's dispersion.", "check_against_measurements": {"summary": "Against measurements on dense films and bulk glasses of oxides and oxynitrides, this method's mean error, and its root-mean-square error in a change, were: density 1% low and 5% (45 cases); Young's modulus 18% low and 21% (29 cases); index 1% high and 3% (34 cases); dielectric constant κ 3% low and 37% (76 cases); Tauc gap 13% low and 23% (31 cases, and 1 with no value). Over amorphous materials of all sorts, they were 1% high and 2% for 50 bond lengths, and 1% high and 13% for 53 coordination numbers. No formation energy or thermal conductivity was compared.", "properties": {"density": {"bar": "met", "least_change_taken_as_resolved": "12%"}, "Young's modulus": {"bar": "missed, with an error in a change of 21% (23% among films), against a bar of 11% and 64% for predicting no change", "least_change_taken_as_resolved": "26%"}, "refractive index": {"bar": "missed, with an error in a change of 4.1% among films, against a bar of 3.5% and 19% for predicting no change", "least_change_taken_as_resolved": "7%"}, "dielectric constant κ": {"bar": "missed, with an error in a change of 37% (45% among films), against a bar of 15% and 90% for predicting no change", "least_change_taken_as_resolved": "57%"}, "Tauc gap": {"bar": "missed, with an error in a change of 23%, against a bar of 9% and 39% for predicting no change", "least_change_taken_as_resolved": "26%"}, "mean bond length": {"bar": "missed, with an error in a change of 2.7% among films, against a bar of 2% and 22% for predicting no change", "least_change_taken_as_resolved": "4%"}, "mean coordination number": {"bar": "missed, with an error in a change of 13% (15% among films), against a bar of 10% and 69% for predicting no change", "least_change_taken_as_resolved": "17%"}}}, "atoms_in_the_cell": {"Al": 8, "Hf": 13, "O": 62, "Sr": 8, "Zr": 8}, "density_g_per_cm3": 6.25, "youngs_modulus_gpa": 112.32, "mean_coordination": 6.054, "mean_bond_length_angstrom": 2.197, "formation_energy_ev_per_atom": -3.553, "static_dielectric_constant": 15.943, "refractive_index": 1.945, "tauc_gap_ev": 5.597, "bulk_modulus_gpa": 88.566, "shear_modulus_gpa": 43.581, "electronic_dielectric_constant": 3.683, "hse06_gap_between_levels_at_gamma_ev": 5.55, "failures": [], "structure_from_the_learned_potential": {"cubic_cell_side_angstrom": 10.991, "positions_angstrom": {"Al": [[5.144, 3.339, 4.165], [3.104, 3.118, 1.811], [0.52, 4.791, 8.282], [10.972, 2.589, 2.303], [6.123, 1.102, 6.353], [8.456, 0.352, 4.614], [3.093, 6.121, 1.489], [9.697, 5.553, 6.2]], "Hf": [[3.882, 5.385, 6.655], [6.186, 9.496, 3.525], [6.249, 7.042, 8.722], [6.562, 0.628, 9.25], [4.851, 9.343, 0.605], [6.837, 6.312, 5.449], [8.087, 8.922, 0.178], [1.107, 7.481, 6.516], [9.195, 2.557, 7.211], [9.928, 7.246, 9.276], [2.845, 8.04, 3.661], [0.73, 2.141, 10.406], [0.153, 10.468, 5.415]], "O": [[10.607, 3.999, 6.844], [2.909, 6.97, 5.582], [8.151, 7.671, 8.386], [4.295, 7.077, 8.186], [6.833, 10.67, 5.503], [2.579, 2.375, 0.302], [2.034, 5.779, 7.861], [0.884, 0.273, 9.649], [8.646, 5.287, 2.339], [0.138, 1.025, 1.262], [9.447, 9.286, 1.684], [6.087, 5.564, 7.205], [10.292, 0.798, 6.739], [9.003, 2.317, 2.138], [6.336, 8.045, 6.636], [5.273, 0.017, 10.607], [2.088, 9.457, 2.615], [10.593, 6.405, 7.524], [0.015, 3.578, 0.796], [8.383, 2.043, 5.199], [3.978, 4.606, 1.431], [8.351, 4.252, 8.044], [8.284, 4.802, 5.317], [4.345, 9.197, 4.402], [10.233, 0.46, 3.815], [6.706, 7.524, 3.881], [2.129, 8.689, 7.638], [7.132, 2.009, 7.534], [6.552, 3.624, 3.127], [0.088, 5.998, 5.078], [6.657, 8.706, 1.649], [9.69, 9.295, 9.96], [1.388, 3.311, 8.907], [2.6, 4.059, 5.652], [6.177, 8.471, 10.183], [4.091, 7.523, 1.955], [7.569, 0.087, 3.074], [9.801, 1.83, 9.06], [5.1, 5.011, 4.919], [4.967, 10.524, 2.26], [0.719, 7.875, 9.732], [8.036, 10.506, 8.206], [5.182, 0.393, 7.723], [8.706, 7.116, 5.846], [10.446, 9.207, 7.173], [2.269, 6.021, 3.069], [7.967, 0.064, 0.168], [4.289, 2.423, 2.87], [9.066, 9.667, 5.008], [0.924, 8.599, 4.83], [1.712, 2.959, 2.872], [8.725, 6.946, 10.983], [6.313, 2.479, 10.02], [10.574, 3.671, 3.713], [3.191, 9.01, 10.576], [5.065, 2.052, 5.374], [10.574, 5.341, 9.769], [4.428, 3.772, 7.82], [6.129, 5.411, 9.889], [1.944, 0.247, 5.634], [0.129, 6.731, 1.658], [2.62, 6.182, 10.825]], "Sr": [[6.185, 1.626, 1.45], [3.541, 4.176, 9.98], [4.218, 9.309, 6.782], [9.766, 7.622, 3.534], [6.349, 5.985, 1.7], [0.878, 9.446, 0.57], [3.044, 0.462, 3.522], [2.84, 2.007, 7.051]], "Zr": [[8.163, 9.018, 6.719], [10.066, 5.438, 0.841], [10.207, 10.788, 8.627], [6.499, 3.875, 8.517], [9.273, 0.304, 1.811], [1.333, 4.641, 4.243], [2.608, 7.558, 9.351], [8.478, 3.625, 3.643]]}}, "structure_relaxed_by_dft": {"cubic_cell_side_angstrom": 10.963, "positions_angstrom": {"Al": [[5.127, 3.352, 4.155], [3.086, 3.101, 1.82], [0.527, 4.767, 8.261], [10.932, 2.555, 2.314], [6.129, 1.112, 6.345], [8.453, 0.361, 4.589], [3.07, 6.1, 1.49], [9.657, 5.522, 6.198]], "Hf": [[3.875, 5.384, 6.646], [6.181, 9.49, 3.516], [6.221, 7.029, 8.692], [6.561, 0.637, 9.246], [4.818, 9.335, 0.615], [6.816, 6.307, 5.428], [8.042, 8.876, 0.148], [1.084, 7.456, 6.5], [9.187, 2.547, 7.187], [9.895, 7.212, 9.251], [2.839, 8.005, 3.662], [0.732, 2.123, 10.385], [0.16, 10.438, 5.387]], "O": [[10.608, 3.972, 6.813], [2.904, 6.954, 5.568], [8.114, 7.685, 8.394], [4.271, 7.04, 8.148], [6.825, 10.648, 5.482], [2.579, 2.346, 0.313], [2.018, 5.765, 7.824], [0.895, 0.256, 9.621], [8.63, 5.29, 2.343], [0.127, 1.008, 1.245], [9.377, 9.253, 1.674], [6.088, 5.553, 7.183], [10.271, 0.792, 6.717], [8.976, 2.314, 2.119], [6.306, 8.033, 6.618], [5.241, 0.029, 10.575], [2.103, 9.433, 2.599], [10.553, 6.373, 7.514], [0.029, 3.553, 0.808], [8.367, 2.042, 5.193], [3.961, 4.587, 1.436], [8.35, 4.276, 7.974], [8.256, 4.801, 5.286], [4.347, 9.162, 4.386], [10.227, 0.483, 3.798], [6.741, 7.53, 3.863], [2.121, 8.665, 7.621], [7.138, 2.009, 7.535], [6.521, 3.639, 3.092], [0.077, 5.981, 5.072], [6.624, 8.7, 1.634], [9.67, 9.261, 9.937], [1.399, 3.297, 8.886], [2.612, 4.036, 5.645], [6.125, 8.447, 10.155], [4.079, 7.498, 1.951], [7.556, 0.112, 3.058], [9.785, 1.824, 9.045], [5.091, 5.026, 4.896], [4.959, 10.522, 2.261], [0.712, 7.833, 9.705], [8.021, 10.481, 8.184], [5.18, 0.401, 7.703], [8.68, 7.097, 5.867], [10.431, 9.166, 7.14], [2.25, 5.993, 3.068], [7.93, 0.064, 0.123], [4.271, 2.419, 2.883], [9.054, 9.649, 4.981], [0.924, 8.569, 4.801], [1.698, 2.92, 2.886], [8.688, 6.91, 10.956], [6.312, 2.492, 10.01], [10.531, 3.662, 3.705], [3.158, 8.99, 10.565], [5.078, 2.079, 5.377], [10.542, 5.3, 9.746], [4.433, 3.77, 7.809], [6.112, 5.4, 9.872], [1.96, 0.226, 5.635], [0.133, 6.739, 1.63], [2.615, 6.158, 10.793]], "Sr": [[6.143, 1.645, 1.442], [3.543, 4.157, 9.966], [4.185, 9.318, 6.757], [9.706, 7.583, 3.513], [6.328, 5.96, 1.67], [0.856, 9.387, 0.589], [3.033, 0.461, 3.519], [2.857, 1.99, 7.064]], "Zr": [[8.132, 9.003, 6.695], [10.049, 5.408, 0.84], [10.195, 10.747, 8.605], [6.493, 3.874, 8.489], [9.225, 0.298, 1.764], [1.321, 4.609, 4.251], [2.603, 7.546, 9.327], [8.446, 3.618, 3.624]]}}, "run_times": ["melt and quench on the learned potential PET-MAD-S 1.6 (with VASP's single points, to correct its pressure), 6 runs (99 to 104 atoms): 8,003 to 12,975 s each on 4 vCPUs (AMD EPYC).", "r²SCAN+rVV10 relaxation in VASP, 6 runs (99 to 104 atoms): 358 to 621 s each on 16 vCPUs (AMD EPYC).", "r²SCAN response to a field in VASP, 4 runs (99 to 101 atoms): 1,465 to 3,751 s each on 16 vCPUs (AMD EPYC).", "r²SCAN+rVV10 force constants in VASP, 4 runs (99 to 101 atoms): 785 to 1,012 s each on 16 vCPUs (AMD EPYC).", "r²SCAN+rVV10 elastic constants in VASP, 6 runs (99 to 104 atoms): 895 to 2,271 s each on 16 vCPUs (AMD EPYC).", "HSE06 levels in VASP, 4 runs (99 to 101 atoms): 174 to 330 s each on 16 vCPUs (AMD EPYC, Intel Xeon).", "r²SCAN optical spectrum in VASP, 4 runs (99 to 101 atoms): 760 to 1,365 s each on 16 vCPUs (AMD EPYC)."]}